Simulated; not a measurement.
{"material": "amorphous Hf₃₅Lu₃₄Zr₃₁ oxide", "nominal_atomic_percent": {"Hf": 12.37, "Lu": 12.01, "O": 64.66, "Zr": 10.95}, "how_its_cells_were_made": "The learned potential PET-MAD-S 1.6 cooled 6 melts of about 100 atoms (starting temperature 4300 to 4500 K) at 96 to 300 K/ps, with its pressure corrected to DFT's, to 45% of their starting temperature, and then to 300 K in a few ps. VASP, in r²SCAN+rVV10 without spin, then relaxed each glass's atoms and volume at 0 K. Springs kept the hot anions from pairing. So fast a quench leaves more disorder than a real glass has, and the composition may really crystallise or unmix.", "cell": "Number 1 of 5. One cell's values scatter about the glass's.", "atoms_in_the_cell": {"Hf": 12, "Lu": 12, "O": 64, "Zr": 11}, "structure": {"method": "A learned potential's quench, last relaxed in r²SCAN+rVV10 by our DFT code.", "cubic_cell_side_angstrom": 10.859, "positions_angstrom": {"Hf": [[10.53, 1.27, 6.85], [0.72, 5.37, 9.11], [0.31, 0.78, 9.85], [4.88, 3.19, 1.57], [3.2, 5.36, 3.34], [0.07, 7.36, 3.88], [3.36, 5.63, 10.71], [2.32, 3.05, 7.78], [7.83, 10.25, 7.87], [7.41, 2.19, 6.05], [5.77, 0.21, 3.17], [4.39, 2.84, 5.13]], "Lu": [[2.73, 6.32, 6.65], [8.82, 10.52, 3.86], [0.6, 10.31, 1.79], [9.82, 4.64, 6.24], [9.12, 2.42, 1.96], [8.22, 7.74, 5.47], [3.86, 0.22, 10.8], [8.67, 6.98, 8.59], [6.03, 5.5, 6.75], [4.69, 8.26, 1.56], [7.24, 5.19, 3.39], [5.68, 2.66, 9.08]], "O": [[1.17, 4.83, 7.16], [10.33, 0.96, 3.04], [6.59, 4.23, 1.55], [6.35, 6.68, 4.88], [9.67, 5.07, 8.39], [3.06, 1.68, 6.16], [7.42, 3.87, 9.81], [0.88, 10.58, 5.94], [3.77, 1.73, 8.68], [9.29, 9.52, 1.99], [5.22, 1.86, 0.16], [9.1, 4.61, 2.16], [6.85, 9.45, 4.14], [4.37, 9.92, 8.97], [3.53, 6.54, 1.76], [1.34, 6.28, 0.07], [0.16, 2.68, 5.5], [0.19, 9.71, 10.55], [2.66, 3.49, 4.17], [4.96, 7.14, 10.5], [1.58, 7.97, 5.52], [7.51, 1.12, 2.79], [8.72, 0.52, 5.94], [6.55, 6.31, 8.74], [5.33, 10.3, 1.36], [1.8, 9.26, 8.15], [0.39, 3.19, 2.28], [1.78, 0.83, 0.32], [2.92, 9.05, 0.38], [2.7, 6.69, 8.91], [10.34, 6.68, 5.76], [9.65, 1.77, 10.8], [4.68, 7.22, 7.05], [3.7, 6.75, 4.68], [1.32, 8.77, 3.06], [2.4, 4.15, 9.46], [9.07, 8.67, 7.28], [7.24, 8.99, 9.31], [8.75, 6.92, 3.56], [6.9, 1.15, 8.03], [4.95, 4.45, 10.34], [8.06, 3.7, 4.85], [4.53, 1.81, 3.0], [0.25, 2.73, 8.51], [6.63, 6.96, 1.75], [0.08, 7.35, 8.63], [5.83, 1.31, 5.1], [5.94, 3.35, 6.81], [3.76, 9.69, 6.04], [10.54, 4.33, 10.58], [9.97, 9.0, 4.83], [10.5, 7.08, 1.83], [1.16, 5.67, 3.42], [8.96, 2.78, 7.3], [3.68, 4.31, 6.64], [3.15, 4.16, 1.46], [8.07, 5.97, 6.67], [1.44, 0.93, 8.1], [8.46, 6.66, 10.71], [5.07, 4.36, 3.77], [9.73, 0.16, 8.4], [4.25, 9.32, 3.58], [6.51, 8.99, 6.79], [2.04, 0.45, 3.3]], "Zr": [[0.1, 5.09, 1.56], [5.46, 8.17, 8.71], [8.61, 7.71, 1.63], [5.19, 8.34, 5.19], [2.35, 9.74, 4.49], [0.2, 8.69, 6.8], [9.23, 3.28, 9.34], [1.16, 2.21, 3.79], [3.16, 10.84, 7.55], [1.56, 8.29, 9.93], [6.62, 5.65, 10.82]]}}, "density": {"method": "The volume that VASP's r²SCAN+rVV10 gave after the learned potential's quench.", "known_error": "It was 4% from the measured density (root mean square) in 45 oxide glasses and dense films.", "g_per_cm3": 8.13}, "thermal_conductivity": {"method": "Calculated by the harmonic theory of Allen and Feldman, in r²SCAN+rVV10 without spin, by our plane-wave PAW DFT code. That relaxed the cell's atoms again at its volume, to 0.003 eV/Å, and found its force constants by perturbation theory, at 500 eV and Γ. They were interpolated to 4×4×4 wavevectors, with the long-ranged forces of the Born charges. A mode's diffusivity sums its couplings to the others by the heat flux, and we gave that sum's delta function a Gaussian's standard deviation of 1.1 meV, which is four spacings of the lower half of the modes. The modes have Bose–Einstein statistics, and the structure is frozen at every temperature. Anharmonicity, the long free paths of sound waves, any electrons' heat and a film's interfaces are left out.", "known_error": "It usually reads low, and it failed its check on films. For about 55 bulk oxide glasses at room temperature, it gave a median 0.8 of the measured value, and 0.65 to 1.1 for eight in ten. About a quarter of those were measured as diffusivities, which we multiplied by our own heat capacities. For 19 oxide and nitride films the median was 0.8 too, but that range was 0.5 to 1.6, and it predicted the changes between one laboratory's films no better than assuming none. In–Zn and In–Ga–Zn oxides read 0.45 to 0.75, and no oxide of Hf or Zr could be checked. Other temperatures are nearly unchecked, and the cold values can be much lower still, as Si₃N₄'s was at 100 K.", "at_300_k_w_per_m_k": 0.811, "along_x_y_and_z_at_300_k_w_per_m_k": [0.804, 0.838, 0.792], "by_temperature_w_per_m_k": {"100 K": 0.395, "150 K": 0.552, "200 K": 0.669, "250 K": 0.753, "300 K": 0.811, "400 K": 0.883, "500 K": 0.923, "600 K": 0.946}}, "dielectric_response": {"method": "Perturbation theory in r²SCAN+rVV10 by our DFT code, on a shifted 2×2×2 mesh, with the ions' part from the harmonic modes at Γ. One soft mode can dominate that part in a cell.", "known_error": "These weren't themselves checked against measurements. In 356 oxide cells both constants were a median 2% above those of a method in VASP, whose static constant erred by about 25% against measured oxides. That one was 1.6 to 1.8 times too high for five of nine films with much La or Zr, and only 0.4 to 0.6 of the four highest measured constants, those of Nb₂O₅, SrTa₂O₆, LaLuO₃ and a bismuth borate.", "electronic_dielectric_constant": 4.3, "static_dielectric_constant": 19.2, "mean_born_charges_e": {"Hf": 4.84, "Lu": 3.79, "O": -2.49, "Zr": 5.05}}, "notes_on_the_results": {"remarks": ["1 of the 6 melts showed Bragg peaks at first, and ended amorphous only when cooled again, faster.", "One melt gave no relaxation. The relaxation stalled."]}, "run_times": ["r²SCAN+rVV10 relaxation, perturbation theory with a field and Allen–Feldman sums in our DFT code (99 atoms): 819 s on 16 vCPUs (AMD EPYC)."]}